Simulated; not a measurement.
{"material": "amorphous Si₅₂B₃₇Mg₁₁ oxynitride with 17% N", "family": "silicate glasses and oxynitrides", "design": {"base": "Si", "second": "Mg", "second_percent": 11, "third": "B", "third_percent": 37, "fourth": null, "fourth_percent": 0, "nitrogen": 17}, "nominal_atomic_percent": {"B": 14.39, "Mg": 4.28, "N": 10.39, "O": 50.72, "Si": 20.22}, "method": "The learned potential PET-MAD-S 1.6 cooled 6 melts of about 100 atoms (starting temperature 3900 to 4500 K) at 110 to 120 K/ps, with its pressure corrected to DFT's, to 45% of their starting temperature, and then to 300 K in a few ps. r²SCAN+rVV10 then relaxed each glass's atoms and volume at 0 K. Springs kept the hot anions from pairing. So fast a quench leaves more disorder than a real glass has, and the composition may really crystallise or unmix. VASP then calculated the cells in r²SCAN+rVV10 at one k-point, without spin. A cell counts as relaxed if no force is over 0.15 eV/Å. A learned potential proposes how the ions follow a strain or a field, and directions in which it slides are pinned. That can leave one cell's modulus a fifth too high. The moduli are Voigt's averages, an upper bound. Neighbours are counted within 1.32 times the cation's usual distance to its three nearest anions, and their means are over the cations. The mean bond length averages each kind of bond's median. The formation energy is from the elements' crystals and molecules, whose runs had their own cutoff and k-meshes, with no correction. The electrons' responses are plain r²SCAN's. The spectrum is of independent electrons on a finer mesh, with the empty bands raised by HSE06's shift. Tauc's line is fitted where α is 30,000 to 200,000 per cm, and no gap is given where it ends well below the cells' lowest transitions. The index is at 633 nm, from ε∞ in a finite field, with that spectrum's dispersion.", "check_against_measurements": {"summary": "Against measurements on dense films and bulk glasses of oxides and oxynitrides, this method's mean error, and its root-mean-square error in a change, were: density 1% low and 5% (45 cases); Young's modulus 18% low and 21% (29 cases); index 1% high and 3% (34 cases); dielectric constant κ 3% low and 37% (76 cases); Tauc gap 13% low and 23% (31 cases, and 1 with no value). Over amorphous materials of all sorts, they were 1% high and 2% for 50 bond lengths, and 1% high and 13% for 53 coordination numbers. No formation energy or thermal conductivity was compared.", "properties": {"density": {"bar": "met", "least_change_taken_as_resolved": "12%"}, "Young's modulus": {"bar": "missed, with an error in a change of 21% (23% among films), against a bar of 11% and 64% for predicting no change", "least_change_taken_as_resolved": "26%"}, "refractive index": {"bar": "missed, with an error in a change of 4.1% among films, against a bar of 3.5% and 19% for predicting no change", "least_change_taken_as_resolved": "7%"}, "dielectric constant κ": {"bar": "missed, with an error in a change of 37% (45% among films), against a bar of 15% and 90% for predicting no change", "least_change_taken_as_resolved": "57%"}, "Tauc gap": {"bar": "missed, with an error in a change of 23%, against a bar of 9% and 39% for predicting no change", "least_change_taken_as_resolved": "26%"}, "mean bond length": {"bar": "missed, with an error in a change of 2.7% among films, against a bar of 2% and 22% for predicting no change", "least_change_taken_as_resolved": "4%"}, "mean coordination number": {"bar": "missed, with an error in a change of 13% (15% among films), against a bar of 10% and 69% for predicting no change", "least_change_taken_as_resolved": "17%"}}}, "caution": "Some of these results are doubtful; see the notes after them.", "density_g_per_cm3": {"mean": 2.329, "standard_error": 0.041, "cells": 6}, "youngs_modulus_gpa": {"mean": 68.451, "standard_error": 2.756, "cells": 6}, "refractive_index": {"mean": 1.57, "standard_error": 0.014, "cells": 4}, "static_dielectric_constant": {"mean": 4.812, "standard_error": 0.182, "cells": 4}, "tauc_gap_ev": {"mean": 6.037, "standard_error": 0.106, "cells": 4}, "mean_coordination": {"mean": 3.677, "standard_error": 0.012, "cells": 6}, "mean_bond_length_angstrom": {"mean": 1.624, "standard_error": 0.004, "cells": 6}, "formation_energy_ev_per_atom": {"mean": -2.437, "standard_error": 0.01, "cells": 6}, "reuss_lower_bound_on_youngs_modulus_gpa": 58.231, "neighbours": {"B": {"N": {"number": 0.756, "median_distance_angstrom": 1.443}, "O": {"number": 2.221, "median_distance_angstrom": 1.374}}, "Mg": {"N": {"number": 0.96, "median_distance_angstrom": 2.09}, "O": {"number": 3.6, "median_distance_angstrom": 2.044}}, "N": {"B": {"number": 1.048, "median_distance_angstrom": 1.443}, "Mg": {"number": 0.387, "median_distance_angstrom": 2.09}, "Si": {"number": 1.613, "median_distance_angstrom": 1.722}}, "O": {"B": {"number": 0.63, "median_distance_angstrom": 1.374}, "Mg": {"number": 0.297, "median_distance_angstrom": 2.044}, "Si": {"number": 1.264, "median_distance_angstrom": 1.626}}, "Si": {"N": {"number": 0.826, "median_distance_angstrom": 1.722}, "O": {"number": 3.165, "median_distance_angstrom": 1.626}}}, "spectrum": {"note": "Near and below the gap it includes the defect states that so fast a quench leaves.", "photon_energy_ev": [5.0, 5.5, 6.0, 6.5, 7.0, 7.5, 8.0, 8.5, 9.0], "epsilon_2": [0.01, 0.021, 0.05, 0.108, 0.198, 0.386, 0.756, 0.991, 1.311]}, "notes_on_the_results": {"known_limit": "Over the 6 cells of amorphous Si₅₂B₃₇Mg₁₁ oxynitride with 17% N, 5 of the 86 B atoms have only two neighbours. The learned potential's fast quench often leaves such atoms, so boron's coordination here, and the properties that depend on it, needn't be a real glass's.", "remarks": ["HSE06's highest filled and lowest empty levels at Γ, which may be a defect's, lie 5.02, 5.06, 4.65, 4.79 eV apart in the cells. It puts the six levels on each side of the gap 1.00 eV further apart, on average, than r²SCAN does.", "Tauc's line is fitted to the cells' mean r²SCAN spectrum of independent electrons, raised by that much, where α is 30,000 to 200,000 cm⁻¹. α first reaches 10,000 cm⁻¹ at 6.05 eV and 100,000 cm⁻¹ at 7.75 eV.", "The cells' own indices are 1.590, 1.583, 1.577, 1.528, and those cells' mean density is 2.299 g/cm³."]}, "run_times": ["melt and quench on the learned potential PET-MAD-S 1.6 (with VASP's single points, to correct its pressure), 6 runs (98 to 103 atoms): 6,618 to 7,263 s each on 4 vCPUs (AMD EPYC).", "r²SCAN+rVV10 relaxation in VASP, 6 runs (98 to 103 atoms): 182 to 350 s each on 16 vCPUs (AMD EPYC, Intel Xeon).", "r²SCAN response to a field in VASP, 4 runs (98 to 102 atoms): 997 to 1,699 s each on 16 vCPUs (AMD EPYC).", "r²SCAN+rVV10 force constants in VASP, 4 runs (98 to 102 atoms): 416 to 735 s each on 16 vCPUs (AMD EPYC, Intel Xeon).", "r²SCAN+rVV10 elastic constants in VASP, 6 runs (98 to 103 atoms): 388 to 953 s each on 16 vCPUs (AMD EPYC).", "HSE06 levels in VASP, 4 runs (98 to 102 atoms): 158 to 179 s each on 16 vCPUs (AMD EPYC, Intel Xeon).", "r²SCAN optical spectrum in VASP, 4 runs (98 to 102 atoms): 373 to 710 s each on 16 vCPUs (AMD EPYC, Intel Xeon).", "r²SCAN response to a field in VASP (again, by damped steps, as the Born charges had missed their sum rule) (102 atoms): 2,164 s on 16 vCPUs (AMD EPYC)."]}